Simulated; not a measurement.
{"formula": "Y3SbS6", "space_group": "Cmc2_1", "property": "spin–orbit splittings at the band edges", "method": {"name": "r²SCAN with spin–orbit coupling", "program": "dft", "known_error": "In our tests on 11 semiconductors with no atom heavier than tellurium, r²SCAN's split-off energies were typically 5% under the measured ones (in Carrier and Wei, arXiv:cond-mat/0403409), while its gaps are usually too narrow, and its spin splittings have had only one test against measurement (Sakano et al., arXiv:1205.3005)."}, "notes": ["The bands, and so the gap, were made self-consistent with spin–orbit coupling, with no atom moved.", "Coordinates of k are in the reciprocal axes of the conventional cell.", "The remaining notes are on the crystal's structure and ground state.", "The gap in r²SCAN is typically 20 to 30% too narrow, by our tests."], "structure": {"cell": {"a": 10.589, "b": 13.339, "c": 6.809}, "sites": [["Y", "4a", 0, 0.0956, 0], ["Y", "8b", 0.1854, 0.3986, 0.0898], ["Sb", "4a", 0, 0.3215, 0.6115], ["S", "4a", 0, 0.269, 0.2277], ["S", "4a", 0, 0.4866, 0.8578], ["S", "8b", 0.1656, 0.0293, 0.2907], ["S", "8b", 0.1666, 0.2336, 0.8052]], "relaxed_in": "r²SCAN", "starting_structure": "a calculated one from the Alexandria database"}, "values": {"r²SCAN_gap_without_the_coupling_eV": 1.24, "r²SCAN_gap_with_the_coupling_eV": 1.22, "valence_top_at": "near k = (0, 1, 0.21)", "conduction_bottom_at": "near k = (0.02, 0, 0.25)", "valence_spin_splitting_meV": 0, "conduction_spin_splitting_meV": 1}, "ground_state": {"method": "r²SCAN", "program": "dft", "energy_above_hull_meV_per_atom": 67, "magnetic_order": "none"}, "notes_on_the_results": {"notes": ["Without the coupling, neither edge is a threefold level that lies clear of the other bands, so no split-off energy is given.", "Spins at the valence edge: the band's two branches lie within 1 meV of each other. The edge lies 0.192 Å⁻¹ from the zone-boundary point k = (0, 1, 0), where time reversal makes them meet, and 121 meV higher than the band there. That is more than the splitting, so the edge has been moved by something else, and no linear coefficient describes it.", "Spins at the conduction edge: the band's two branches lie 1.2 meV apart. The edge is a valley away from the k-points at which time reversal makes them meet, so it has no linear coefficient. Of such points the band comes nearest to the edge at Γ, 44 meV higher, near which its branches part by 2αk, with α of 0.11 eV Å along [1 0 0] and next to nothing across it."]}, "run_times": {"this_property": ["r²SCAN+SOC single point with band energies (20 atoms, 24 k-points, with a search for the band edges over many further k-points): 95 s on 16 vCPUs (AMD EPYC)."]}}